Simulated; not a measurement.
{"material": "ScNiGa₂ on β-Ga₂O₃(100)", "family": "contacts to zinc oxide and gallium oxide", "design": {"semiconductor": "beta-Ga2O3", "face": "(100)", "contact": "ScNiGa2"}, "name": "ScNiGa₂ on β-Ga₂O₃(100)", "semiconductor": "beta-Ga2O3", "semiconductor_face": "(100)", "contact": "ScNiGa2", "contact_structure": "relaxed from COD 1522446", "contact_space_group": "Cmcm", "spin": "none, so any magnetic order is left out", "terminating_element": null, "segregated_element": null, "method": "Periodic cells of alternating semiconductor and contact, each with two interfaces and its own orientation of the contact, which takes the strain. The learned potential PET-MAD chose each cell's endings and arrangement. The DFT code then relaxed all but the semiconductor's middle in r²SCAN (PAW, 480 eV). A barrier joins r²SCAN's Fermi level to the bulk's HSE06 band edges through the electrostatic potential in that middle. It and the interface energy are means of the cell's two interfaces. The interface energy is against the bulk semiconductor and the strained contact, whose strain energy is the learned potential's, at the chemical potentials given, which are in the middle of any range that is left free, and against the pure element for any added atoms. That with no reservoir has each cell at the potentials that favour it least, of those that the two crystals allow. A relaxation has settled once its forces are under 0.12 eV/Å and the next step promises under 0.03 eV, or once they are under 0.35 eV/Å and two steps have gained under 0.03 eV.", "check_against_measurements": {"summary": "This method failed its comparison with measurements on such contacts. Against published electron barriers of 28 contacts on ZnO and β-Ga₂O₃, it was 0.57 eV off (root mean square), and 0.28 eV too low on average. The difference between two contacts was 0.75 eV off, which is worse than the 0.25 eV of predicting none, as it makes barriers vary with the metal far more than measured ones do. Compounds and interface energies are unchecked. That comparison came before the search was made to favour stoichiometric faces, and a rerun of most of its cases was still worse than predicting none. The calculated gaps of ZnO and β-Ga₂O₃ are only 2.50 and 4.19 eV, against a measured 3.35 (as quoted in Allen's thesis, University of Canterbury, 2008) and 4.88 (as quoted by Mock et al., Physical Review B 96, 245205, 2017), so hole barriers are probably too low. So these values are this method's, and aren't known to be a real contact's.", "properties": {}}, "notes": ["every interface is clean and at 0 K; the search lets the outer 3 to 4 Å of each crystal mix, which for a reactive metal can take up most or all of the contact, as that may be only 11 Å thick", "the search is short and can miss the lowest arrangement, and the barriers have no image lowering or band bending", "the k-mesh is shifted to leave out the zone's centre, so states at a band's very edge aren't sampled; a negative barrier means that the Fermi level lies in the band, and its size is rough", "in choosing the cells, any more or less O than a stoichiometric face has was priced at whichever end of the semiconductor's range of chemical potentials favours it least"], "caution": "Some of these results are doubtful; see the notes after them.", "electron_barrier_eV": -0.06, "hole_barrier_eV": 4.25, "hse06_band_gap_eV": 4.19, "interface_energy_J_per_m2": -1.86, "interface_energy_with_no_reservoir_J_per_m2": 0.0, "values_are": "means over the cells", "cells_without_a_result": 0, "barrier_standard_error_eV": 0.27, "barrier_standard_error_is": "from the 0.27 eV by which such a contact's cells usually scatter", "chemical_potentials_against_the_elements_eV": {"Ga": -0.46, "O": -3.17, "Sc": -0.93, "Ni": -0.93}, "cells": [{"contact_face": "(010)", "contact_strains_percent": [-3.5, -5.2], "area_angstrom2": 70.6, "formula": "Ga96Ni12O113Sc20", "electron_barrier_eV": -0.06, "hole_barrier_eV": 4.25, "interface_energy_J_per_m2": -1.86, "rough_electron_barriers_at_the_semiconductors_upper_and_lower_faces_from_the_field_in_its_middle_eV": [-0.01, -0.12], "k_mesh": [4, 2, 1], "largest_force_eV_per_angstrom": 0.116, "relaxation_settled": true, "thickest_mixed_layer_angstrom": 3.0, "contact_atoms": 56, "contact_atoms_over_3.6_angstrom_from_the_semiconductors": 21, "structure_from_the_learned_potential": {"lattice_angstrom": [[6.077, 0.0, 0.0], [0.0, 11.616, 0.0], [2.116, -0.381, 41.128]], "species": ["Ni", "Ni", "Ni", "Ga", "Ga", "Ga", "Ga", "Ga", "Ga", "Sc", "Ga", "Ga", "Ga", "Sc", "O", "O", "Sc", "Sc", "Sc", "Ga", "O", "Sc", "O", "Sc", "O", "O", "O", "O", "O", "O", "O", "O", "O", "O", "O", "O", "Ga", "Ga", "Ga", "Ga", "Ga", "Ga", "Ga", "Ga", "O", "O", "O", "O", "O", "O", "O", "O", "Ga", "Ga", "Ga", "Ga", "Ga", "Ga", "Ga", "Ga", "O", "O", "O", "O", "O", "O", "O", "O", "O", "O", "O", "O", "O", "O", "O", "O", "Ga", "Ga", "Ga", "Ga", "Ga", "Ga", "Ga", "Ga", "O", "O", "O", "O", "O", "O", "O", "O", "Ga", "Ga", "Ga", "Ga", "Ga", "Ga", "Ga", "Ga", "O", "O", "O", "O", "O", "O", "O", "O", "O", "O", "O", "O", "O", "O", "O", "O", "Ga", "Ga", "Ga", "Ga", "Ga", "Ga", "Ga", "Ga", "O", "O", "O", "O", "O", "O", "O", "O", "Ga", "Ga", "Ga", "Ga", "Ga", "Ga", "Ga", "Ga", "O", "O", "O", "O", "O", "O", "O", "O", "O", "O", "O", "O", "O", "O", "O", "O", "Ga", "Ga", "Ga", "Ga", "Ga", "Ga", "Ga", "Ga", "O", "O", "O", "O", "O", "O", "O", "O", "Ga", "Ga", "Ga", "Ga", "Ga", "Ga", "O", "O", "Ga", "Ga", "O", "O", "O", "O", "O", "O", "O", "O", "Ga", "O", "O", "O", "Sc", "O", "Ga", "Sc", "Sc", "Sc", "O", "Sc", "O", "O", "Ga", "Ga", "Sc", "Sc", "Ga", "Ga", "Ga", "Ga", "Ga", "Ga", "Ni", "Ni", "Ni", "Ni", "Ni", "Ni", "Ga", "Ga", "Ga", "Ga", "Ga", "Ga", "Sc", "Sc", "Sc", "Sc", "Sc", "Sc", "Ga", "Ga", "Ga", "Ga", "Ga", "Ga", "Ni", "Ni", "Ni"], "cartesian_positions_angstrom": [[4.804, 11.553, -17.737], [5.885, 4.286, -17.651], [-0.161, 7.155, -17.705], [4.109, 9.003, -16.882], [4.202, 2.793, -16.712], [4.02, 5.653, -16.907], [1.617, 2.947, -16.445], [1.49, 8.845, -16.687], [1.327, 5.554, -16.25], [2.903, 11.794, -15.986], [5.574, 7.346, -15.443], [5.826, 10.437, -15.8], [5.959, 1.255, -15.972], [2.851, 7.296, -14.577], [2.832, 11.553, -13.861], [3.192, 5.781, -13.309], [4.547, 4.153, -13.261], [1.43, 10.032, -13.347], [1.439, 1.495, -13.249], [5.087, 7.243, -13.039], [5.943, 5.637, -12.873], [4.536, 10.542, -13.076], [3.097, 8.828, -13.106], [1.533, 4.629, -13.029], [2.891, 3.006, -12.923], [0.124, 3.008, -12.931], [5.952, 8.892, -12.728], [0.157, 11.585, -12.977], [4.559, 7.389, -11.122], [4.518, 4.194, -11.057], [1.535, 1.572, -11.062], [1.596, 10.067, -11.076], [4.54, 1.602, -10.979], [1.53, 7.446, -10.971], [4.478, 10.112, -11.003], [1.533, 4.262, -10.951], [3.028, 8.672, -10.879], [6.042, 2.856, -10.85], [3.046, 2.857, -10.833], [0.067, 8.756, -10.796], [4.556, 5.791, -10.074], [1.527, -0.001, -10.027], [4.546, 0.063, -9.96], [1.52, 5.875, -9.981], [0.021, 0.022, -9.013], [6.044, 5.867, -9.031], [3.071, 5.864, -9.025], [3.013, 0.06, -8.983], [6.076, 2.893, -8.944], [3.06, 8.715, -8.95], [3.03, 2.899, -8.927], [6.077, 8.739, -8.927], [1.514, 2.924, -7.862], [1.543, 8.736, -7.866], [4.555, 2.92, -7.865], [4.555, 8.739, -7.852], [0.008, 11.553, -7.028], [3.036, 11.559, -7.024], [6.07, 5.752, -7.044], [3.046, 5.747, -7.046], [1.517, 4.554, -7.049], [4.561, 10.356, -7.018], [1.526, 10.342, -7.009], [4.561, 4.537, -7.024], [1.523, 7.147, -6.926], [4.567, 1.337, -6.913], [1.513, 1.343, -6.902], [4.562, 7.152, -6.907], [0.004, 5.959, -5.081], [-0.001, 0.149, -5.074], [3.036, 5.957, -5.083], [3.04, 0.152, -5.071], [0.0, 8.578, -4.931], [0.0, 2.77, -4.931], [3.038, 8.578, -4.931], [3.038, 2.77, -4.931], [1.519, 7.369, -4.864], [1.519, 1.561, -4.864], [4.557, 7.369, -4.864], [4.557, 1.561, -4.864], [0.0, 4.38, -4.054], [0.0, 10.188, -4.054], [3.038, 4.38, -4.054], [3.038, 10.188, -4.054], [1.519, 4.423, -3.02], [1.519, 10.231, -3.02], [4.557, 4.423, -3.02], [4.557, 10.231, -3.02], [1.519, 7.234, -2.931], [1.519, 1.426, -2.931], [4.557, 7.234, -2.931], [4.557, 1.426, -2.931], [3.038, 7.276, -1.897], [3.038, 1.469, -1.897], [0.0, 7.276, -1.897], [0.0, 1.469, -1.897], [1.519, 4.288, -1.087], [1.519, 10.096, -1.087], [4.557, 4.288, -1.087], [4.557, 10.096, -1.087], [3.038, 3.079, -1.02], [3.038, 8.886, -1.02], [0.0, 3.079, -1.02], [0.0, 8.886, -1.02], [3.038, 5.69, -0.913], [3.038, 11.498, -0.913], [0.0, 5.69, -0.913], [0.0, 11.498, -0.913], [1.519, 4.504, 0.913], [1.519, 10.312, 0.913], [4.557, 4.504, 0.913], [4.557, 10.312, 0.913], [1.519, 7.116, 1.02], [1.519, 1.308, 1.02], [4.557, 7.116, 1.02], [4.557, 1.308, 1.02], [3.038, 5.907, 1.087], [3.038, 0.099, 1.087], [0.0, 5.907, 1.087], [0.0, 0.099, 1.087], [1.519, 2.918, 1.897], [1.519, 8.726, 1.897], [4.557, 2.918, 1.897], [4.557, 8.726, 1.897], [3.038, 2.961, 2.931], [3.038, 8.769, 2.931], [0.0, 2.961, 2.931], [0.0, 8.769, 2.931], [3.038, 5.772, 3.02], [3.038, 11.58, 3.02], [0.0, 5.772, 3.02], [0.0, 11.58, 3.02], [4.557, 5.814, 4.054], [4.557, 0.006, 4.054], [1.519, 5.814, 4.054], [1.519, 0.006, 4.054], [3.038, 2.826, 4.864], [3.038, 8.634, 4.864], [0.0, 2.826, 4.864], [0.0, 8.634, 4.864], [4.557, 1.616, 4.931], [4.557, 7.424, 4.931], [1.519, 1.616, 4.931], [1.519, 7.424, 4.931], [4.556, 4.227, 5.074], [4.554, 10.051, 5.07], [1.521, 4.229, 5.079], [1.523, 10.051, 5.075], [6.068, 8.859, 6.871], [3.055, 8.858, 6.887], [3.036, 3.038, 6.932], [6.073, 3.036, 6.937], [6.067, 5.62, 6.988], [3.05, 5.627, 7.014], [6.076, 11.483, 7.045], [3.036, 11.475, 7.054], [1.516, 10.274, 7.024], [4.56, 10.276, 7.025], [1.519, 4.428, 7.056], [4.557, 4.413, 7.056], [6.052, 7.255, 7.771], [3.076, 7.262, 7.806], [6.069, 1.467, 7.931], [3.028, 1.471, 7.92], [1.509, 7.256, 8.791], [4.583, 7.254, 8.914], [1.507, 10.105, 8.965], [4.542, 1.51, 8.991], [1.515, 1.521, 8.998], [4.581, 10.102, 8.984], [1.517, 4.332, 9.051], [4.56, 4.374, 9.068], [3.04, 10.141, 9.946], [0.013, 10.203, 10.002], [3.034, 4.344, 10.071], [0.007, 4.353, 10.082], [1.519, 7.313, 10.625], [4.553, 7.321, 10.821], [3.004, 8.522, 10.868], [6.069, 0.157, 10.934], [1.51, 1.352, 10.925], [4.534, 1.327, 10.925], [3.01, 0.066, 10.993], [2.959, 5.987, 11.047], [0.076, 8.613, 11.045], [0.097, 5.968, 11.063], [3.059, 2.774, 11.088], [6.01, 2.833, 11.173], [4.672, 7.244, 12.754], [1.503, 1.588, 12.867], [2.466, 10.321, 12.963], [4.545, 1.461, 12.953], [4.466, 10.172, 13.104], [1.611, 4.498, 13.21], [2.989, 2.921, 13.21], [4.326, 4.536, 13.23], [6.075, 2.606, 13.163], [2.993, 6.064, 13.222], [6.01, 5.669, 13.306], [5.924, 8.888, 13.234], [1.274, 7.256, 13.731], [4.692, 11.584, 14.468], [2.769, 11.44, 14.582], [0.286, 9.962, 15.168], [5.432, 3.176, 15.444], [4.292, 7.28, 15.611], [1.35, 7.591, 15.797], [1.737, 11.185, 16.167], [3.198, 5.418, 16.959], [6.003, 5.405, 16.48], [3.29, 9.13, 17.139], [6.004, 1.489, 17.204], [5.684, 9.528, 17.043], [3.399, 1.985, 16.717], [4.896, 3.715, 17.695], [4.249, 11.39, 17.678], [5.13, 7.296, 17.882], [1.281, 5.465, 18.439], [1.411, 9.192, 18.577], [1.925, 1.417, 18.532], [0.551, 7.337, 19.683], [0.262, 11.281, 19.03], [0.52, 3.302, 19.286], [2.93, 7.235, 18.988], [2.706, 11.053, 19.501], [2.879, 3.624, 18.901], [4.801, 5.348, 19.892], [4.655, 9.203, 19.808], [4.483, 1.607, 19.786], [1.559, 9.295, 21.605], [1.543, 1.419, 21.476], [1.831, 5.291, 21.164], [5.968, 7.094, 22.122], [5.534, 11.23, 21.491], [5.97, 3.55, 22.02], [3.522, 7.418, 21.754], [3.231, 11.198, 22.774], [3.521, 3.231, 21.887], [4.782, 9.309, 22.523], [4.857, 1.429, 22.737], [4.282, 5.351, 22.582]]}, "structure_relaxed_in_r2scan": {"lattice_angstrom": [[6.077, 0.0, 0.0], [0.0, 11.616, 0.0], [2.092, -0.288, 41.041]], "species": ["Ni", "Ni", "Ni", "Ga", "Ga", "Ga", "Ga", "Ga", "Ga", "Sc", "Ga", "Ga", "Ga", "Sc", "O", "O", "Sc", "Sc", "Sc", "Ga", "O", "Sc", "O", "Sc", "O", "O", "O", "O", "O", "O", "O", "O", "O", "O", "O", "O", "Ga", "Ga", "Ga", "Ga", "Ga", "Ga", "Ga", "Ga", "O", "O", "O", "O", "O", "O", "O", "O", "Ga", "Ga", "Ga", "Ga", "Ga", "Ga", "Ga", "Ga", "O", "O", "O", "O", "O", "O", "O", "O", "O", "O", "O", "O", "O", "O", "O", "O", "Ga", "Ga", "Ga", "Ga", "Ga", "Ga", "Ga", "Ga", "O", "O", "O", "O", "O", "O", "O", "O", "Ga", "Ga", "Ga", "Ga", "Ga", "Ga", "Ga", "Ga", "O", "O", "O", "O", "O", "O", "O", "O", "O", "O", "O", "O", "O", "O", "O", "O", "Ga", "Ga", "Ga", "Ga", "Ga", "Ga", "Ga", "Ga", "O", "O", "O", "O", "O", "O", "O", "O", "Ga", "Ga", "Ga", "Ga", "Ga", "Ga", "Ga", "Ga", "O", "O", "O", "O", "O", "O", "O", "O", "O", "O", "O", "O", "O", "O", "O", "O", "Ga", "Ga", "Ga", "Ga", "Ga", "Ga", "Ga", "Ga", "O", "O", "O", "O", "O", "O", "O", "O", "Ga", "Ga", "Ga", "Ga", "Ga", "Ga", "O", "O", "Ga", "Ga", "O", "O", "O", "O", "O", "O", "O", "O", "Ga", "O", "O", "O", "Sc", "O", "Ga", "Sc", "Sc", "Sc", "O", "Sc", "O", "O", "Ga", "Ga", "Sc", "Sc", "Ga", "Ga", "Ga", "Ga", "Ga", "Ga", "Ni", "Ni", "Ni", "Ni", "Ni", "Ni", "Ga", "Ga", "Ga", "Ga", "Ga", "Ga", "Sc", "Sc", "Sc", "Sc", "Sc", "Sc", "Ga", "Ga", "Ga", "Ga", "Ga", "Ga", "Ni", "Ni", "Ni"], "cartesian_positions_angstrom": [[4.851, 11.408, -17.735], [5.917, 4.172, -17.608], [-0.091, 7.087, -17.667], [4.153, 9.008, -16.847], [4.185, 2.848, -16.511], [4.093, 5.602, -16.742], [1.662, 2.914, -16.439], [1.446, 8.993, -16.583], [1.281, 5.488, -16.146], [2.975, 11.75, -15.968], [5.65, 7.432, -15.406], [5.725, 10.472, -15.635], [5.986, 1.264, -16.084], [2.876, 7.237, -14.608], [2.819, 11.552, -13.834], [3.161, 5.779, -13.236], [4.514, 4.176, -13.321], [1.421, 10.003, -13.425], [1.421, 1.465, -13.254], [5.097, 7.254, -13.033], [5.908, 5.619, -12.788], [4.543, 10.569, -13.068], [3.09, 8.832, -12.985], [1.502, 4.641, -13.087], [2.883, 3.017, -12.858], [0.094, 3.006, -12.902], [5.961, 8.896, -12.668], [0.196, 11.58, -12.847], [4.564, 7.396, -11.06], [4.51, 4.195, -11.008], [1.531, 1.593, -11.015], [1.599, 10.063, -10.995], [4.532, 1.616, -10.925], [1.521, 7.458, -10.898], [4.497, 10.11, -10.932], [1.512, 4.263, -10.924], [3.029, 8.679, -10.94], [6.033, 2.881, -10.884], [3.034, 2.883, -10.857], [0.068, 8.784, -10.78], [4.55, 5.799, -10.074], [1.521, 0.012, -10.027], [4.544, 0.068, -9.946], [1.51, 5.869, -9.984], [0.019, 0.035, -8.971], [6.038, 5.863, -8.993], [3.061, 5.851, -8.992], [3.008, 0.072, -8.946], [6.068, 2.902, -8.924], [3.06, 8.71, -8.927], [3.022, 2.908, -8.902], [6.078, 8.743, -8.884], [1.504, 2.927, -7.873], [1.55, 8.737, -7.876], [4.549, 2.926, -7.877], [4.549, 8.74, -7.858], [0.007, 11.546, -7.033], [3.033, 11.554, -7.029], [6.065, 5.744, -7.051], [3.04, 5.739, -7.054], [1.509, 4.541, -6.991], [4.557, 10.346, -6.967], [1.524, 10.331, -6.957], [4.554, 4.526, -6.97], [1.521, 7.15, -6.885], [4.559, 1.344, -6.874], [1.509, 1.347, -6.864], [4.558, 7.152, -6.869], [0.001, 5.967, -5.042], [-0.001, 0.158, -5.036], [3.035, 5.965, -5.044], [3.038, 0.161, -5.036], [0.0, 8.578, -4.931], [0.0, 2.77, -4.931], [3.038, 8.578, -4.931], [3.038, 2.77, -4.931], [1.519, 7.369, -4.864], [1.519, 1.561, -4.864], [4.557, 7.369, -4.864], [4.557, 1.561, -4.864], [0.0, 4.38, -4.054], [0.0, 10.188, -4.054], [3.038, 4.38, -4.054], [3.038, 10.188, -4.054], [1.519, 4.423, -3.02], [1.519, 10.231, -3.02], [4.557, 4.423, -3.02], [4.557, 10.231, -3.02], [1.519, 7.234, -2.931], [1.519, 1.426, -2.931], [4.557, 7.234, -2.931], [4.557, 1.426, -2.931], [3.038, 7.276, -1.897], [3.038, 1.469, -1.897], [0.0, 7.276, -1.897], [0.0, 1.469, -1.897], [1.519, 4.288, -1.087], [1.519, 10.096, -1.087], [4.557, 4.288, -1.087], [4.557, 10.096, -1.087], [3.038, 3.079, -1.02], [3.038, 8.886, -1.02], [0.0, 3.079, -1.02], [0.0, 8.886, -1.02], [3.038, 5.69, -0.913], [3.038, 11.498, -0.913], [0.0, 5.69, -0.913], [0.0, 11.498, -0.913], [1.519, 4.504, 0.913], [1.519, 10.312, 0.913], [4.557, 4.504, 0.913], [4.557, 10.312, 0.913], [1.519, 7.116, 1.02], [1.519, 1.308, 1.02], [4.557, 7.116, 1.02], [4.557, 1.308, 1.02], [3.038, 5.907, 1.087], [3.038, 0.099, 1.087], [0.0, 5.907, 1.087], [0.0, 0.099, 1.087], [1.519, 2.918, 1.897], [1.519, 8.726, 1.897], [4.557, 2.918, 1.897], [4.557, 8.726, 1.897], [3.038, 2.961, 2.931], [3.038, 8.769, 2.931], [0.0, 2.961, 2.931], [0.0, 8.769, 2.931], [3.038, 5.772, 3.02], [3.038, 11.58, 3.02], [0.0, 5.772, 3.02], [0.0, 11.58, 3.02], [4.557, 5.814, 4.054], [4.557, 0.006, 4.054], [1.519, 5.814, 4.054], [1.519, 0.006, 4.054], [3.038, 2.826, 4.864], [3.038, 8.634, 4.864], [0.0, 2.826, 4.864], [0.0, 8.634, 4.864], [4.557, 1.616, 4.931], [4.557, 7.424, 4.931], [1.519, 1.616, 4.931], [1.519, 7.424, 4.931], [4.556, 4.219, 5.035], [4.555, 10.042, 5.035], [1.52, 4.222, 5.04], [1.522, 10.041, 5.04], [6.066, 8.858, 6.84], [3.053, 8.856, 6.855], [3.037, 3.037, 6.89], [6.071, 3.032, 6.894], [6.07, 5.626, 6.933], [3.05, 5.637, 6.959], [6.073, 11.487, 6.982], [3.036, 11.481, 6.999], [1.514, 10.278, 7.032], [4.559, 10.276, 7.038], [1.521, 4.43, 7.062], [4.558, 4.418, 7.066], [6.053, 7.249, 7.766], [3.076, 7.258, 7.809], [6.064, 1.457, 7.924], [3.027, 1.466, 7.918], [1.509, 7.26, 8.761], [4.585, 7.257, 8.878], [1.506, 10.108, 8.94], [4.542, 1.514, 8.95], [1.51, 1.523, 8.952], [4.578, 10.102, 8.965], [1.52, 4.338, 9.012], [4.559, 4.378, 9.033], [3.035, 10.141, 9.961], [0.014, 10.181, 10.013], [3.033, 4.348, 10.071], [0.008, 4.35, 10.074], [1.519, 7.299, 10.618], [4.563, 7.303, 10.826], [3.013, 8.502, 10.808], [6.07, 0.171, 10.859], [1.504, 1.372, 10.925], [4.535, 1.336, 10.934], [3.008, 0.098, 10.921], [2.958, 5.988, 11.003], [0.076, 8.59, 11.008], [0.096, 5.974, 11.0], [3.057, 2.774, 11.039], [6.016, 2.825, 11.121], [4.668, 7.219, 12.717], [1.501, 1.608, 12.826], [2.492, 10.268, 13.007], [4.55, 1.46, 12.9], [4.47, 10.167, 13.077], [1.616, 4.497, 13.168], [2.998, 2.926, 13.218], [4.303, 4.53, 13.129], [6.074, 2.612, 13.194], [2.994, 6.068, 13.248], [6.011, 5.638, 13.384], [5.895, 8.845, 13.31], [1.272, 7.226, 13.728], [4.694, 11.579, 14.496], [2.753, 11.449, 14.522], [0.294, 9.957, 15.126], [5.363, 3.172, 15.431], [4.316, 7.294, 15.6], [1.347, 7.568, 15.842], [1.744, 11.198, 16.147], [3.214, 5.423, 16.956], [5.983, 5.378, 16.472], [3.27, 9.14, 17.112], [6.037, 1.503, 17.143], [5.667, 9.568, 17.001], [3.396, 1.98, 16.703], [4.891, 3.684, 17.699], [4.231, 11.404, 17.604], [5.209, 7.343, 17.875], [1.252, 5.478, 18.413], [1.36, 9.172, 18.536], [1.956, 1.426, 18.522], [0.592, 7.338, 19.724], [0.258, 11.307, 18.969], [0.53, 3.258, 19.235], [2.936, 7.225, 18.901], [2.684, 11.01, 19.423], [2.864, 3.649, 18.882], [4.853, 5.335, 19.841], [4.676, 9.207, 19.762], [4.43, 1.562, 19.725], [1.6, 9.289, 21.584], [1.505, 1.424, 21.477], [1.865, 5.28, 21.172], [5.972, 7.065, 22.174], [5.537, 11.222, 21.447], [5.953, 3.577, 22.048], [3.557, 7.392, 21.704], [3.245, 11.216, 22.744], [3.537, 3.213, 21.822], [4.747, 9.303, 22.48], [4.899, 1.423, 22.724], [4.272, 5.332, 22.64]]}}], "notes_on_the_results": {"notes": ["in cell 1 one or more of the contact's atoms have at least four O neighbours, as in their oxide, which the mixed layer's thickness can miss; the barrier is that of this reacted interface", "at electron barriers under 0.31 eV the Fermi level is inside r²SCAN's own conduction band, whose electrons may hold the barrier up", "in its cell the two crystals have mixed, so the interface isn't abrupt: the barrier there is that of the mixed layer found, and not of the contact's own crystal and face, and the interface energy includes the heat of that reaction, as far as this thin cell and short search let it go", "the search could add or remove atoms at the chemical potentials given, as if from a reservoir, and the interface energy includes what that gained; had the two crystals been their only source, with pure elements left over, the same cells would give 0.00 J/m², or less if those elements reacted in turn", "the valence edge is the highest level on the k-mesh, without spin–orbit coupling, so the gap and the hole barrier may be a little over this method's converged values"]}, "run_times": ["structure search with the learned potential PET-MAD (241 atoms): 1,130 s on 16 vCPUs (AMD EPYC).", "r²SCAN relaxation (241 atoms): 441 s on 16 vCPUs (AMD EPYC).", "r²SCAN single point (241 atoms): 1,866 s on 16 vCPUs (Intel Xeon)."]}